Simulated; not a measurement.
{"formula": "NbIrZn2", "space_group": "Pmmn", "property": "electric field gradients and quadrupole couplings", "method": {"name": "r²SCAN", "program": "dft", "known_error": "These runs use's own PAW data, which differ from the ground state's."}, "notes": ["The gradients are for atoms at rest. Vzz is the tensor's principal value of largest size. A coupling is the size of eQVzz/h, for the isotope's tabulated quadrupole moment Q (Stone, IAEA, INDC(NDS)-0833, 2021).", "Spin–orbit coupling is left out, which can move the gradients at and beside Ir. In our tests it moved some heavy elements' by next to nothing, and Bi's in Bi₂Se₃ by over half."], "caution": "Some of these results are doubtful; see the notes after them.", "values": {"sites": {"Nb": {"Vzz_1e21_V_per_m2": 7.78, "asymmetry": 0.71, "isotope": "93Nb", "quadrupole_coupling_size_MHz": 60.2, "highest_NQR_line_MHz": 9.61}, "Ir": {"Vzz_1e21_V_per_m2": -18.4, "asymmetry": 0.33, "Vzz_axis": "along b", "isotope": "191Ir", "quadrupole_coupling_size_MHz": 364, "highest_NQR_line_MHz": 185}, "Zn": {"Vzz_1e21_V_per_m2": 6.23, "asymmetry": 0.64, "isotope": "67Zn", "quadrupole_coupling_size_MHz": 18.4, "highest_NQR_line_MHz": 5.17}}}, "structure": {"origin_choice": 2, "cell": {"a": 4.275, "b": 5.445, "c": 5.233}, "sites": [["Nb", "2a", 0.25, 0.25, 0.0785], ["Ir", "2b", 0.25, 0.75, 0.1962], ["Zn", "4e", 0.25, 0.5082, 0.6318]], "relaxed_in": "r²SCAN", "starting_structure": "a calculated one from the Alexandria database"}, "ground_state": {"method": "r²SCAN", "program": "dft", "energy_above_hull_meV_per_atom": 19, "magnetic_order": "none"}, "notes_on_the_results": {"notes": ["By Löwdin's projections in the DFT code, Ir's d orbitals hold 8.11 electrons, and dxy + dx²−y² − (dxz + dyz)/2 − dz² is 0.00, with z along the axis of Vzz. These counts move charge from anions to cations, so they compare only between sites with like neighbours, and to about 0.03 electron. A positive imbalance makes Vzz more positive, but uneven p orbitals, which aren't counted, often outweigh it.", "The gradient at Ir is less sure than the known error says.", "At Nb and Zn, a coarser mesh of k-points may change the gradient by up to a quarter, or by 0.04 × 10²¹ V/m² where it is small."]}, "run_times": {"this_property": ["r²SCAN single point with electric field gradients (8 atoms, 3,146 k-points): 47 s on 4 vCPUs (Intel Xeon).", "r²SCAN single point with electric field gradients on a coarser k-mesh as a check (8 atoms, 1,440 k-points): 69 s on 4 vCPUs (Intel Xeon).", "r²SCAN single point (8 atoms, 756 k-points): 19 s on 4 vCPUs (AMD EPYC).", "Together these used 9.0 vCPU-minutes."]}}